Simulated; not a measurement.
{"formula": "LaAg6Sn6", "space_group": "Immm", "property": "optical response and colour of a metal", "method": {"name": "r²SCAN", "program": "dft", "known_error": "In our tests on 21 metals, its reflectance near 633 nm missed the measured one by 4 percentage points in the median, but by 19 to 28 in copper, TiN and AuAl₂, and in an earlier test by 38 in VN."}, "notes": ["The spectrum is that of independent particles, without local fields or spin–orbit coupling. The free electrons' damping isn't calculated, but taken as 0.1 eV. The transitions between bands are smeared by 0.1 eV, and their lifetimes, which would smooth peaks and dips, are left out.", "A reflectance is a flat surface's at normal incidence, and the colour is that of its mirror reflection in daylight. They and ε are means over polarisations. The film is free-standing and has that mean ε, and the sunlight is AM1.5G. The sphere is far smaller than the wavelength, and a value for a range is a mean over photon energy.", "r²SCAN puts the filled d bands of Ag too high, so any transitions from them begin too low, in a true metal by some tenths of an eV. r²SCAN misplaces the f levels of La, so the transitions from or to them are unreliable.", "The lowest plasmon is taken as the first energy at which ε₁ rises through zero with an ε₂ under 2, or under 5 if that zero is sharp. The strongest peak of energy loss can lie far higher. Over 8 eV ε₁ often grazes zero, so the plasmon can be many eV wide, and another zero could have counted. Its energy hasn't been tested against measurement.", "The remaining notes are on the crystal's structure and ground state.", "r²SCAN puts grey tin, the reference for Sn, about 0.1 eV per atom too far below white tin, the metal (against the real difference in Mehl et al., arXiv:2010.07168). So a metal's formation energy can be about 0.1 eV too high for each Sn atom, as our fit to measured intermetallics also finds, with a wide scatter. That changes its energy above the hull only where elemental Sn is a competing phase."], "values": {"unscreened_plasma_energy_of_free_electrons_eV": 4.77, "least_unscreened_plasma_energy_over_polarisations_eV": 4.23, "polarisation_of_plasmon_and_onset": "along a", "lowest_plasmon_eV": 11.85, "interband_onset_eV": null, "reflectance_percent": {"450 nm": 64, "550 nm": 67, "633 nm": 68, "650 nm": 68}, "permittivity_at_633_nm": {"ε1": -12, "ε2": 24}, "interband_ε2": {"0.5 eV": 104, "0.75 eV": 60, "1 eV": 40, "1.25 eV": 37, "1.5 eV": 34, "2 eV": 23, "3 eV": 14, "5 eV": 4.3}, "plasmonic_quality_−ε1/ε2_at_633_nm": 0.5, "colour_CIELAB": {"L*": 85, "a*": 1, "b*": 2, "C*": 2}, "sunlight_absorbed_by_an_opaque_piece_percent": 30, "daylight_through_a_10_nm_film_percent": 20, "width_of_hyperbolic_range_eV": 0.0, "absorption_of_a_small_sphere_in_water_um2_per_um3": {"400 to 700 nm": 13, "700 to 1350 nm": 3.6}, "mean_interband_ε2_from_800_to_2500_nm": 50}, "structure": {"cell": {"a": 6.003, "b": 9.527, "c": 10.198}, "sites": [["La", "2a", 0, 0, 0], ["Ag", "4h", 0, 0.2478, 0.5], ["Ag", "8k", 0.25, 0.25, 0.25], ["Sn", "4g", 0, 0.3473, 0], ["Sn", "4i", 0, 0, 0.3342], ["Sn", "4j", 0.5, 0, 0.1625]], "relaxed_in": "r²SCAN", "starting_structure": "a calculated one from the Alexandria database"}, "ground_state": {"method": "r²SCAN", "program": "dft", "energy_above_hull_meV_per_atom": 74, "magnetic_order": "none"}, "notes_on_the_results": {"notes": ["The free electrons' plasma energy is 4.77 eV (5.1 along a, 4.2 along b and 5.0 along c). The plasmon is given for light polarised along a, where the crystal conducts best. With the transitions between bands, the lowest plasmon lies at 11.85 eV, where that polarisation's ε₁ rises through zero and ε₂, with the free electrons' part, is 0.91.", "For light polarised along a, the ε₂ of the transitions between bands is already over 1 at 0.3 eV, the lowest energy that is looked at, so no onset is given. A clear window, in which it stays under 1 just above the plasmon, is looked for only where the plasmon lies under 5 eV.", "At 633 nm, depending on the polarisation, it reflects 66% along a, 64% along b and 73% along c, a contrast of 9 points.", "The absorption of a small sphere of it in water has no strong, clear peak between 0.5 and 5 eV, but rises to 123 μm² per μm³ by 5 eV. The sphere's plasmon needs ε₁ near −3.5 and a small ε₂."]}, "run_times": {"this_property": ["r²SCAN single point with independent-particle optics (13 atoms, 256 k-points, 128-point k-mesh for the optics, 201 bands, k·p interpolation between the k-points): 5.3 min on 4 vCPUs (Intel Xeon)."]}}